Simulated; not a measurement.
{"title": "Selective deposition: binding and first reactions of HfCp(NMe₂)₃ [(cyclopentadienyl)tris(dimethylamido)hafnium] on Si(100)-(2×1), with one OH and one H on each dimer, and every OH on the same side of the row", "notation": "A star marks what is bound to the surface. Cp is cyclopentadienyl and NMe₂ is dimethylamido.", "series": [{"series": "Selective deposition: HfCp(NMe₂)₃ [(cyclopentadienyl)tris(dimethylamido)hafnium] on each surface", "what_changes": "the surface"}, {"series": "Selective deposition: each precursor on Si(100)-(2×1), with one OH and one H on each dimer, and every OH on the same side of the row", "what_changes": "the precursor"}], "method": {"slab": "The slab was cut from the bulk crystal, with 7 atomic layers and an H-capped back. The lowest 2 layers and their H are held. The best arrangements from annealing with the learned potential PET-MAD-S were at most 0.01 eV lower in DFT. For this record DFT relaxed all but the 32 held atoms of the slab's 84 (Si₅₆H₂₄O₄), in a periodic cell of 10.87 by 10.87 Å at 90° (1.18 nm²) that is 32.5 Å high.", "dft": "Plane-wave PAW DFT, with a cutoff of 540 eV (around which the plane waves fade out), a 2×2 mesh of k-points shifted from Γ by 0.5 and 0.5 of a step, Gaussian smearing of 0.01 eV and a dipole correction. Each gas is one molecule in a box, at the same cutoff. Structures were converged on r²SCAN+rVV10's own forces, to 0.03 eV/Å unless a doubt says otherwise, by our optimiser, in which a learned potential only chooses the next point. Each energy is then a single point with a search for lower electronic states, magnetic ones included. The values in HSE06-D3(BJ), optB88-vdW, rev-vdW-DF2 and ωB97M-V are such single points on r²SCAN+rVV10's structures, and not those methods' own minima or saddles.", "search_for_poses": "Poses of the whole molecule were proposed by the learned potential PET-MAD-S 1.6.0 and another learned potential, from 240 starts and by brief heating. DFT relaxed 6 of the lowest. The bound state is the lowest that stayed whole, of those and of the reactions' own starts, and a lower one may exist.", "search_for_reactions": "The sorts of reaction were chosen by rule, from the molecule's groups and the face's sites. Each was searched with the potential PET-MAD (PET-MAD-S 1.6, learned from r²SCAN without spin), with D3(BJ) added, from many docked starts at a few sites of each kind and from the lowest poses, by climbing from half-made bonds and by driving them. A second search with a learned potential proposed further paths. DFT followed the likeliest paths of the likeliest sorts, going by their tops and by how firmly their products are held. A product is its own path's, and a lower one may lie at another site. A saddle has a negative curvature in DFT, and was followed down on both sides. No barrier was searched for between the gas, the bound state and a path's own start. A lower path, or another reaction altogether, may exist.", "warnings": "The optimiser's points go through the program's interface for dynamics, which can warn of a trajectory's energy whenever the search jumps to an unrelated structure. A real change of electronic state at a given structure shows against its single point, and is then listed as a doubt.", "states": "All of these are r²SCAN+rVV10's, unless a key names another method. An atom's number is its place in the cell, and a bonded neighbour is any atom within about 1.3 times the sum of the covalent radii, which at a saddle can be a mere contact. Energies count from the surface before the step, with any arriving gas far away. An imaginary wavenumber is from DFT's curvature along a direction that the optimiser's model gave, so its size is a lower limit. Bader's charges are left out where their basins were doubtful, and on a slab with covalent bonds between like atoms, where their signs can mislead. Löwdin's are on another scale, and are too positive by the electrons that their orbitals miss, as their mean shows. A slab's gap and edges are those of the whole thin slab at its k-points, surface states and underside included, so they aren't the material's own. Those points omit Γ, so they can overstate even the slab's gap, and serve only to compare states. Where a molecule has no bound empty level, its LUMO is a state of its box. The dipole is the whole cell's, and is positive where its positive end is on top. Lists of vibrations hold the other atoms still, and so can give a smaller imaginary one. Positions are those of the molecule and the atoms that hold it, with the vacuum along +z."}, "known_errors": ["This method's transition states missed our check against measurements: r²SCAN+rVV10 put 18 of 19, mostly of small molecules on silicon and metals, lower against the gas than experiments do, and was off by 0.38 eV on average (76% of their mean size, or 3.7 decades in a rate at 250 °C), and rev-vdW-DF2 by 0.30 eV (59%). A second check judged r²SCAN+rVV10's mean errors by pass marks that we fixed beforehand. Its measurements are mostly of small molecules, and its desorptions mostly of weakly bound ones, near 200 K. The 55 free-energy barriers to desorption from metals were 22% off, mostly too high, which passes, but is no better than guessing one value for all (rev-vdW-DF2 was 30% off, mostly too low, and misses). Without Au and Ag r²SCAN+rVV10's error is 32%, which would miss. The 31 on bare oxides and graphite were 18% off, which passes (rev-vdW-DF2 was 29% off, and misses). The 20 prefactors of desorption were 1.5 decades off, mostly too high, which only just passes, but is no better than guessing one value for all. The 16 free-energy barriers to a first reaction on metals were 26% off, mostly too low, which misses (rev-vdW-DF2 was 26% off, mostly too low, and misses). The 14 free-energy barriers to a layer's decomposition on metals were 51% off, mostly too high, which misses, and is no better than guessing one value for all (rev-vdW-DF2 was 50% off, and misses). The worst was four times too high, in a perfect layer that left its fragments no free site, and 3 more layers gave no value. The 10 chances that a precursor reacts at a collision were 4.2 decades off, too high in 8, which misses, and is no better than guessing one value for all (rev-vdW-DF2 was 4.0 decades off, too high in 8, and misses). About half of those references are our estimates from the dose that saturates a face, whereas the calculation is for its best site. The 12 chances that H₂ or CH₄ reacts at a collision with a metal were 1.6 decades off, too high in 12, which passes (rev-vdW-DF2 was 1.0 decades off, too high in 10, and passes). The 43 full layers' densities were 27% off, which misses. On metals the outcome was right for 42 of 43 molecules that react on heating, and 18 of 27 that leave whole, which misses. Another 5 of its slowest cases hadn't ended. No rate was checked for a precursor of Mo, Ru or Hf, on a native oxide, or for any precursor on a layer.", "In r²SCAN+rVV10, 39 bound states moved by 0.02 eV on average (1% of the binding), and by 0.2 eV at most. The tops of 34 fastest reactions moved by 0.11 eV (11% of the barrier): four were lower by 0.1 to 0.5 eV, and three were higher, the worst by 0.8 and 1.2 eV. Once a slower reaction's top fell by 0.5 eV, which made it the fastest. Both searches share their potentials and their rules for sites, so they can miss the same path.", "Outside the rates, energies are electronic ones, extrapolated to no smearing, with no zero-point, thermal or entropy terms and no spin–orbit coupling. They hold for this slab and coverage, and the slab's size wasn't varied for this case.", "The face is one ideal slab, without steps, defects or impurities other than any that its description names, and it carries one such molecule in each cell.", "These are calculated steps on ideal slabs, and no forecast of whether or where a film grows, even where the methods agree. A rule that we built on such steps called 22 of 50 published cases of selective deposition rightly (44%), where always saying “no selectivity” gets 25."], "binding": {"value": {"quantity": "adsorption energy, which is negative where it binds. With its sign turned it's the barrier to desorption, if none lies in the way of adsorption", "eV": {"r²SCAN+rVV10": -0.99, "HSE06-D3(BJ)": -1.05, "optB88-vdW": -1.14, "rev-vdW-DF2": -0.88, "ωB97M-V": -1.06}, "agreement": "The slab's 5 methods with dispersion agree on the sign, and span 0.26 eV, or 26% of r²SCAN+rVV10's value."}, "relaxed_poses_above_the_lowest_in_r²SCAN+rVV10_eV": "0.00, 0.02, 0.07, 0.09, 0.18, 0.22. These are the relaxations' own energies, before any search for a lower magnetic state.", "held_by": "2 hydrogen bonds between its N and the face's H", "shortest_distances_Å": {"its N to the face's H": 1.78}, "states": {"the surface alone": {"bonded_neighbours_Å": {"H82": "O81 0.96", "H84": "O83 0.96"}, "loewdin_charges_e": {"H82": 0.43, "H84": 0.43, "mean of all atoms": 0.04}, "gap_eV": {"r²SCAN+rVV10": 1.54, "HSE06-D3(BJ)": 1.99}, "band_edges_from_the_vacuum_eV": {"r²SCAN+rVV10": {"highest_filled": -4.92, "lowest_empty": -3.38}, "HSE06-D3(BJ)": {"highest_filled": -5.22, "lowest_empty": -3.23}}, "dipole_e_Å": 0.22}, "the free molecule": {"bonded_neighbours_Å": {"Hf85": "N115 2.04, N97 2.04, N106 2.05, C89 2.51, C88 2.53, C90 2.54, C86 2.55, C87 2.56", "N97": "C98 1.44, C96 1.46, Hf85 2.04", "N115": "C116 1.45, C114 1.45, Hf85 2.04"}, "loewdin_charges_e": {"Hf85": 1.3, "N97": -0.41, "N115": -0.41, "mean of all atoms": 0.04}, "homo_lumo_gap_eV": {"r²SCAN+rVV10": 3.76, "HSE06-D3(BJ)": 4.56}}, "the bound molecule": {"bonded_neighbours_Å": {"H82": "O81 1.00", "H84": "O83 0.99", "Hf85": "N106 2.03, N115 2.06, N97 2.10, C88 2.49, C87 2.50, C89 2.52, C86 2.55, C90 2.56", "N97": "C98 1.46, C96 1.46, Hf85 2.10", "N115": "C114 1.46, C116 1.46, Hf85 2.06"}, "loewdin_charges_e": {"H82": 0.37, "H84": 0.37, "Hf85": 1.34, "N97": -0.44, "N115": -0.41, "mean of all atoms": 0.04}, "gap_eV": {"r²SCAN+rVV10": 1.53, "HSE06-D3(BJ)": 1.97}, "dipole_e_Å": 0.71}}, "vibrations": {"method": "r²SCAN+rVV10, harmonic, with imaginary wavenumbers written as negative", "moving_atoms": "C11H25HfN3", "zero_point_energy_less_the_reactants_eV": 0.08, "wavenumbers_per_cm": [3234, 3226, 3216, 3203, 3200, 3118, 3110, 3098, 3097, 3096, 3068, 3052, 3007, 2999, 2993, 2983, 2979, 2970, 2957, 2953, 2948, 2936, 2933, 2927, 2905, 1509, 1507, 1500, 1492, 1489, 1489, 1483, 1480, 1476, 1472, 1466, 1462, 1461, 1459, 1456, 1454, 1449, 1431, 1428, 1424, 1389, 1386, 1283, 1275, 1265, 1258, 1164, 1160, 1153, 1152, 1146, 1142, 1140, 1114, 1101, 1097, 1087, 1079, 1076, 1069, 1065, 1062, 1036, 1029, 1025, 974, 946, 940, 932, 903, 864, 859, 859, 830, 811, 804, 754, 633, 630, 531, 515, 504, 381, 353, 339, 324, 302, 293, 291, 287, 266, 260, 253, 247, 239, 209, 206, 182, 178, 174, 166, 151, 139, 126, 111, 104, 102, 74, 69, 55, 47, 45, 31, 21, 12]}, "positions_Å": "O81 -2.80 -0.39 16.53; H82 -2.60 0.39 17.12; O83 0.30 2.72 16.53; H84 0.33 2.09 17.29; Hf85 -1.29 2.08 19.57; C86 -1.25 4.58 19.08; C87 -2.05 4.37 20.23; C88 -1.21 3.91 21.27; C89 0.11 3.82 20.75; C90 0.08 4.24 19.40; H91 -1.60 4.93 18.12; H92 -3.12 4.53 20.29; H93 -1.51 3.65 22.27; H94 0.98 3.48 21.30; H95 0.91 4.28 18.71; C96 -4.15 1.36 18.59; N97 -2.82 1.81 18.17; C98 -2.96 2.72 17.04; H99 -4.76 2.20 18.97; H100 -4.70 0.93 17.75; H101 -4.07 0.61 19.37; H102 -1.98 3.09 16.71; H103 -3.43 2.22 16.19; H104 -3.59 3.58 17.29; C105 -1.16 -0.27 21.63; N106 -1.90 0.84 21.06; C107 -3.06 1.17 21.87; H108 -0.27 -0.49 21.04; H109 -0.84 -0.06 22.66; H110 -1.78 -1.18 21.66; H111 -2.78 1.41 22.90; H112 -3.60 2.02 21.45; H113 -3.76 0.32 21.91; C114 1.82 1.32 19.09; N115 0.40 1.12 18.87; C116 0.14 -0.22 18.35; H117 2.40 1.14 18.17; H118 2.03 2.34 19.42; H119 2.20 0.63 19.85; H120 -0.93 -0.44 18.32; H121 0.62 -0.99 18.97; H122 0.53 -0.34 17.33"}, "reactions": [{"sort": "exchange of its NMe₂ with the face's O–H", "equation": "O–H* + HfCp(NMe₂)₃ → O–Hf(C₅H₅)(NMe₂)₂* + HNMe₂", "reacting_bonds": {"where_the_path's_search_began": "at an OH bonded to one Si, with that group's own hydrogen", "bonds_to_form": ["H74–N115", "Hf85–O73"], "bonds_to_break": ["O73–H74"], "bonds_free_to_break_or_stay": ["Hf85–N115"]}, "outcome": "One saddle was found on the path. DFT relaxed another start at this site to a minimum with the by-product still adsorbed, and that gives the products on the surface. No way to it was joined. The by-product was then taken away and the rest relaxed by DFT, with no saddle for its leaving searched for.", "values": [{"quantity": "barrier, from the bound molecule to the highest saddle", "eV": {"r²SCAN+rVV10": 0.03, "HSE06-D3(BJ)": 0.06, "optB88-vdW": 0.01, "rev-vdW-DF2": -0.02, "ωB97M-V": 0.12}, "agreement": "The slab's 5 methods with dispersion lie on both sides of zero, and span 0.14 eV."}, {"quantity": "energy of the highest saddle, from the reactants apart", "eV": {"r²SCAN+rVV10": -0.96, "HSE06-D3(BJ)": -0.99, "optB88-vdW": -1.13, "rev-vdW-DF2": -0.9, "ωB97M-V": -0.94}, "agreement": "The slab's 5 methods with dispersion agree on the sign, and span 0.23 eV, or 24% of r²SCAN+rVV10's value."}, {"quantity": "reaction energy with all the products on the surface, from the reactants apart", "eV": {"r²SCAN+rVV10": -2.38, "HSE06-D3(BJ)": -2.38, "optB88-vdW": -2.44, "rev-vdW-DF2": -2.14, "ωB97M-V": -2.54}, "agreement": "The slab's 5 methods with dispersion agree on the sign, and span 0.40 eV, or 17% of r²SCAN+rVV10's value."}, {"quantity": "reaction energy with the by-product in the gas, from the reactants apart", "eV": {"r²SCAN+rVV10": -1.61, "HSE06-D3(BJ)": -1.75, "optB88-vdW": -1.71, "rev-vdW-DF2": -1.52, "ωB97M-V": -1.69}, "agreement": "The slab's 5 methods with dispersion agree on the sign, and span 0.23 eV, or 14% of r²SCAN+rVV10's value."}, {"quantity": "desorption energy of the by-product, which includes the surface's relaxation afterwards, with no barrier searched for", "eV": {"r²SCAN+rVV10": 0.77, "HSE06-D3(BJ)": 0.63, "optB88-vdW": 0.73, "rev-vdW-DF2": 0.62, "ωB97M-V": 0.86}, "agreement": "The slab's 5 methods with dispersion agree on the sign, and span 0.24 eV, or 31% of r²SCAN+rVV10's value."}], "notes": ["Where two minima follow each other on the path, the saddle between them wasn't located. They can differ in conformation or in bonding."], "states": [{"state": "the path's start", "is": "a minimum", "energy_eV": -0.97, "lengths_Å": {"H74–N115": 1.56, "Hf85–O73": 3.63, "O73–H74": 1.05, "Hf85–N115": 2.13}, "bonded_neighbours_Å": {"O73": "H74 1.05, Si49 1.65", "H74": "O73 1.05", "Hf85": "N106 2.02, N97 2.02, N115 2.13, C88 2.51, C89 2.51, C87 2.53, C90 2.54, C86 2.56", "N115": "C116 1.46, C114 1.46, Hf85 2.13"}, "loewdin_charges_e": {"O73": -0.77, "H74": 0.35, "Hf85": 1.31, "N115": -0.44, "mean of all atoms": 0.04}, "gap_eV": {"r²SCAN+rVV10": 1.54, "HSE06-D3(BJ)": 1.98}, "dipole_e_Å": 0.61}, {"state": "the saddle", "is": "a saddle", "energy_eV": -0.96, "lengths_Å": {"H74–N115": 1.34, "Hf85–O73": 3.57, "O73–H74": 1.16, "Hf85–N115": 2.17}, "angles_deg": {"O73–H74–N115": 179, "Hf85–N115–H74": 100, "H74–O73–Hf85": 37, "N115–Hf85–O73": 44}, "imaginary_wavenumber_per_cm": 400, "bonded_neighbours_Å": {"O73": "H74 1.16, Si49 1.63", "H74": "O73 1.16, N115 1.34", "Hf85": "N106 2.01, N97 2.02, N115 2.17, C88 2.49, C89 2.50, C87 2.51, C90 2.55, C86 2.56, C96 2.86", "N115": "H74 1.34, C116 1.47, C114 1.47, Hf85 2.17"}, "loewdin_charges_e": {"O73": -0.8, "H74": 0.33, "Hf85": 1.32, "N115": -0.41, "mean of all atoms": 0.04}, "gap_eV": {"r²SCAN+rVV10": 1.52, "HSE06-D3(BJ)": 1.97}, "dipole_e_Å": 0.81}, {"state": "intermediate 1", "is": "a minimum", "energy_eV": -1.02, "lengths_Å": {"H74–N115": 1.1, "Hf85–O73": 3.45, "O73–H74": 1.48, "Hf85–N115": 2.24}, "bonded_neighbours_Å": {"O73": "Si49 1.61", "H74": "N115 1.10", "Hf85": "N106 2.00, N97 2.02, N115 2.24, C88 2.48, C89 2.49, C87 2.50, C90 2.54, C86 2.55", "N115": "H74 1.10, C116 1.47, C114 1.48, Hf85 2.24"}, "loewdin_charges_e": {"O73": -0.86, "H74": 0.32, "Hf85": 1.32, "N115": -0.37, "mean of all atoms": 0.04}, "gap_eV": {"r²SCAN+rVV10": 1.5, "HSE06-D3(BJ)": 1.94}, "dipole_e_Å": 1.11}, {"state": "the path's end", "is": "a minimum", "energy_eV": -1.85, "lengths_Å": {"H74–N115": 1.02, "Hf85–O73": 2.06, "O73–H74": 2.39, "Hf85–N115": 2.4}, "bonded_neighbours_Å": {"O73": "Si49 1.61, Hf85 2.06", "H74": "N115 1.02", "Hf85": "N106 2.05, N97 2.10, N115 2.40, O73 2.06, C89 2.49, C88 2.50, C87 2.54, C90 2.54, C86 2.57", "N115": "H74 1.02, C116 1.47, C114 1.47, Hf85 2.40"}, "loewdin_charges_e": {"O73": -0.77, "H74": 0.3, "Hf85": 1.36, "N115": -0.33, "mean of all atoms": 0.04}, "gap_eV": {"r²SCAN+rVV10": 1.31, "HSE06-D3(BJ)": 1.96}, "dipole_e_Å": 0.48}, {"state": "the leaving gas", "is": "a molecule of C₂H₇N", "lengths_Å": {"H74–N115": 1.01}, "bonded_neighbours_Å": {"H74": "N115 1.01", "N115": "H74 1.01, C114 1.45, C116 1.45"}, "loewdin_charges_e": {"H74": 0.31, "N115": -0.41, "mean of all atoms": 0.04}, "homo_lumo_gap_eV": {"r²SCAN+rVV10": 5.15, "HSE06-D3(BJ)": 5.61}}, {"state": "the products together on the surface", "bonded_neighbours_Å": {"O73": "Si49 1.62, Hf85 2.04", "H74": "N115 1.02", "Hf85": "O73 2.04, N106 2.10, N97 2.14, N115 2.37, C89 2.51, C90 2.51, C88 2.52, C86 2.52, C87 2.52", "N115": "H74 1.02, C114 1.47, C116 1.48, Hf85 2.37"}, "loewdin_charges_e": {"O73": -0.77, "H74": 0.32, "Hf85": 1.39, "N115": -0.32, "mean of all atoms": 0.04}, "gap_eV": {"r²SCAN+rVV10": 1.5, "HSE06-D3(BJ)": 1.95}, "dipole_e_Å": 0.61}, {"state": "the product without its by-product", "bonded_neighbours_Å": {"O73": "Si49 1.64, Hf85 1.94", "Hf85": "O73 1.94, N106 2.03, N97 2.08, C86 2.49, C87 2.49, C90 2.52, C88 2.52, C89 2.53, C96 2.86"}, "loewdin_charges_e": {"O73": -0.72, "Hf85": 1.39, "mean of all atoms": 0.04}, "gap_eV": {"r²SCAN+rVV10": 1.53, "HSE06-D3(BJ)": 1.98}, "dipole_e_Å": 0.54}], "vibrations_at_its_top": {"method": "r²SCAN+rVV10, harmonic, with imaginary wavenumbers written as negative", "moving_atoms": "C11H24HfN3", "zero_point_energy_less_the_reactants_eV": -0.03, "wavenumbers_per_cm": [3233, 3224, 3221, 3210, 3205, 3116, 3115, 3097, 3083, 3045, 3034, 3023, 3021, 3018, 2988, 2979, 2974, 2972, 2966, 2949, 2944, 2939, 2938, 1513, 1510, 1508, 1494, 1493, 1491, 1489, 1483, 1479, 1475, 1472, 1467, 1462, 1460, 1459, 1457, 1455, 1453, 1431, 1427, 1425, 1389, 1387, 1378, 1285, 1283, 1282, 1249, 1169, 1166, 1154, 1151, 1149, 1146, 1120, 1099, 1098, 1093, 1088, 1083, 1081, 1077, 1056, 1039, 1032, 967, 956, 931, 917, 902, 863, 860, 825, 805, 799, 702, 631, 626, 540, 534, 469, 341, 339, 323, 303, 300, 298, 282, 272, 263, 253, 250, 220, 217, 204, 195, 187, 160, 143, 132, 124, 118, 110, 109, 97, 80, 69, 62, 51, 39, 33, 16, 15, -360]}, "positions_Å": {"the saddle": "Si49 3.13 4.84 15.01; O73 2.43 4.95 16.47; H74 2.96 5.01 17.50; Hf85 2.20 6.46 19.70; C86 0.18 5.19 20.62; C87 -0.11 6.58 20.67; C88 -0.19 7.06 19.34; C89 0.07 5.97 18.47; C90 0.30 4.82 19.26; H91 0.32 4.54 21.47; H92 -0.25 7.17 21.56; H93 -0.40 8.07 19.04; H94 0.11 6.01 17.39; H95 0.50 3.83 18.88; C96 4.31 6.83 21.60; N97 2.88 6.54 21.60; C98 2.40 6.33 22.94; H99 4.53 7.71 22.22; H100 4.89 5.99 21.99; H101 4.67 7.05 20.59; H102 1.33 6.12 22.95; H103 2.92 5.49 23.42; H104 2.58 7.21 23.57; C105 2.50 8.35 17.49; N106 2.80 8.21 18.91; C107 3.30 9.45 19.46; H108 2.15 7.40 17.06; H109 1.72 9.10 17.31; H110 3.40 8.64 16.93; H111 2.58 10.27 19.33; H112 3.49 9.34 20.53; H113 4.23 9.75 18.97; C114 4.89 5.55 18.33; N115 3.54 5.08 18.70; C116 3.63 3.70 19.19; H117 5.31 4.90 17.55; H118 4.85 6.57 17.95; H119 5.58 5.51 19.18; H120 2.64 3.32 19.44; H121 4.26 3.64 20.08; H122 4.06 3.05 18.42", "the product without its by-product": "Si49 3.27 4.89 14.97; O73 2.92 5.21 16.53; Hf85 2.41 4.99 18.39; C86 4.47 3.79 19.10; C87 3.92 4.35 20.28; C88 2.69 3.69 20.54; C89 2.49 2.72 19.52; C90 3.59 2.78 18.64; H91 5.39 4.10 18.62; H92 4.35 5.15 20.86; H93 2.02 3.90 21.36; H94 1.65 2.06 19.42; H95 3.72 2.18 17.75; C96 -0.20 5.58 17.38; N97 0.39 4.52 18.20; C98 -0.61 4.01 19.13; H99 -0.68 6.36 17.98; H100 -0.96 5.17 16.70; H101 0.56 6.06 16.75; H102 -1.48 3.63 18.59; H103 -0.20 3.20 19.73; H104 -0.96 4.80 19.81; C105 2.45 8.02 18.23; N106 2.39 6.88 19.14; C107 2.33 7.33 20.51; H108 2.54 7.70 17.19; H109 1.55 8.65 18.32; H110 3.32 8.65 18.45; H111 1.45 7.98 20.68; H112 2.25 6.50 21.21; H113 3.22 7.92 20.79"}}, {"sort": "exchange of its C₅H₅ with the face's O–H", "equation": "O–H* + HfCp(NMe₂)₃ → O–Hf(NMe₂)₃* + CpH", "reacting_bonds": {"where_the_path's_search_began": "at an OH bonded to one Si, with that group's own hydrogen, from a start that also touches an OH bonded to one Si", "bonds_to_form": ["H82–C86", "Hf85–O81"], "bonds_to_break": ["O81–H82"], "pairs_that_the_search_drew_together": ["Hf85–O75"], "bonds_free_to_break_or_stay": ["Hf85–C86", "Hf85–C87", "Hf85–C88", "Hf85–C89", "Hf85–C90"]}, "outcome": "One saddle was found on the path. Another proposed path has a saddle 0.89 eV lower in r²SCAN+rVV10, but was passed over, as its product was poorer or its other stages higher or not found. The product has a lower form, which a learned potential found and DFT relaxed, and the way to it wasn't calculated. DFT relaxed another start at this site to a minimum with the by-product still adsorbed, and that gives the products on the surface. No way to it was joined.", "doubts": ["Some of these results are doubtful; see the notes after them."], "values": [{"quantity": "barrier, from the bound molecule to the highest saddle", "eV": {"r²SCAN+rVV10": 1.02, "HSE06-D3(BJ)": 1.11, "optB88-vdW": 0.93, "rev-vdW-DF2": 0.96, "ωB97M-V": 1.21}, "agreement": "The slab's 5 methods with dispersion span 0.28 eV, or 27% of r²SCAN+rVV10's value."}, {"quantity": "energy of the highest saddle, from the reactants apart", "eV": {"r²SCAN+rVV10": 0.03, "HSE06-D3(BJ)": 0.06, "optB88-vdW": -0.21, "rev-vdW-DF2": 0.08, "ωB97M-V": 0.15}, "agreement": "The slab's 5 methods with dispersion disagree on the sign, and span 0.36 eV."}, {"quantity": "reaction energy with all the products on the surface, from the reactants apart", "eV": {"r²SCAN+rVV10": -1.02, "HSE06-D3(BJ)": -1.15, "optB88-vdW": -1.39, "rev-vdW-DF2": -1.0, "ωB97M-V": -1.07}, "agreement": "The slab's 5 methods with dispersion agree on the sign, and span 0.39 eV, or 38% of r²SCAN+rVV10's value."}, {"quantity": "reaction energy with the by-product in the gas, from the reactants apart", "eV": {"r²SCAN+rVV10": -0.59, "HSE06-D3(BJ)": -0.79, "optB88-vdW": -0.92, "rev-vdW-DF2": -0.68, "ωB97M-V": -0.62}, "agreement": "The slab's 5 methods with dispersion agree on the sign, and span 0.33 eV, or 56% of r²SCAN+rVV10's value."}, {"quantity": "the same, with the product in its settled form", "eV": {"r²SCAN+rVV10": -0.7, "HSE06-D3(BJ)": -0.89, "optB88-vdW": -1.01, "rev-vdW-DF2": -0.77, "ωB97M-V": -0.73}, "agreement": "The slab's 5 methods with dispersion agree on the sign, and span 0.31 eV, or 44% of r²SCAN+rVV10's value."}, {"quantity": "desorption energy of the by-product, which includes the surface's relaxation afterwards, with no barrier searched for", "eV": {"r²SCAN+rVV10": 0.43, "HSE06-D3(BJ)": 0.36, "optB88-vdW": 0.47, "rev-vdW-DF2": 0.32, "ωB97M-V": 0.46}, "agreement": "The slab's 5 methods with dispersion agree on the sign, and span 0.15 eV, or 35% of r²SCAN+rVV10's value."}], "notes": ["Where two minima follow each other on the path, the saddle between them wasn't located. They can differ in conformation or in bonding."], "states": [{"state": "the saddle", "is": "a saddle", "energy_eV": 0.03, "lengths_Å": {"H82–C86": 1.36, "Hf85–O81": 2.22, "O81–H82": 1.29, "Hf85–O75": 3.76, "Hf85–C86": 3.49, "Hf85–C87": 3.28, "Hf85–C88": 2.67, "Hf85–C89": 2.62, "Hf85–C90": 3.18}, "angles_deg": {"O81–H82–C86": 167, "Hf85–C86–H82": 46, "H82–O81–Hf85": 98, "C86–Hf85–O81": 49, "C87–Hf85–O81": 61, "C88–Hf85–O81": 85, "C89–Hf85–O81": 89, "C90–Hf85–O81": 66}, "imaginary_wavenumber_per_cm": 1041, "bonded_neighbours_Å": {"O75": "H76 1.00, Si50 1.65", "O81": "Si55 1.67, Hf85 2.22", "H82": "C86 1.36", "Hf85": "N115 2.02, N106 2.05, N97 2.08, O81 2.22, C89 2.62, C88 2.67", "C86": "H91 1.08, H82 1.36, C90 1.44, C87 1.44", "C87": "H92 1.08, C88 1.39, C86 1.44", "C88": "H93 1.08, C87 1.39, C89 1.45, Hf85 2.67", "C89": "H94 1.08, C90 1.38, C88 1.45, Hf85 2.62", "C90": "H95 1.08, C89 1.38, C86 1.44"}, "loewdin_charges_e": {"O75": -0.76, "O81": -0.75, "H82": 0.31, "Hf85": 1.37, "C86": -0.27, "C87": -0.11, "C88": -0.23, "C89": -0.24, "C90": -0.14, "mean of all atoms": 0.04}, "gap_eV": {"r²SCAN+rVV10": 1.54, "HSE06-D3(BJ)": 1.98}, "dipole_e_Å": 0.39}, {"state": "the surface after the step", "is": "a minimum", "lengths_Å": {"Hf85–O81": 1.94, "Hf85–O75": 4.07}, "bonded_neighbours_Å": {"O75": "H76 1.00, Si50 1.65", "O81": "Si55 1.64, Hf85 1.94", "Hf85": "O81 1.94, N115 2.02, N106 2.02, N97 2.07"}, "loewdin_charges_e": {"O75": -0.77, "O81": -0.73, "Hf85": 1.42, "mean of all atoms": 0.04}, "gap_eV": {"r²SCAN+rVV10": 1.53, "HSE06-D3(BJ)": 1.98}, "band_edges_from_the_vacuum_eV": {"r²SCAN+rVV10": {"highest_filled": -4.35, "lowest_empty": -2.82}, "HSE06-D3(BJ)": {"highest_filled": -4.65, "lowest_empty": -2.67}}, "dipole_e_Å": 0.58}, {"state": "the settled product", "bonded_neighbours_Å": {"O75": "H76 0.99, Si50 1.65", "O81": "Si55 1.63, Hf85 1.96", "Hf85": "O81 1.96, N115 2.01, N106 2.01, N97 2.06"}, "loewdin_charges_e": {"O75": -0.76, "O81": -0.75, "Hf85": 1.39, "mean of all atoms": 0.04}, "gap_eV": {"r²SCAN+rVV10": 1.53, "HSE06-D3(BJ)": 1.98}, "dipole_e_Å": 0.54}, {"state": "the products together on the surface", "bonded_neighbours_Å": {"O75": "H76 1.00, Si50 1.65", "O81": "Si55 1.63, Hf85 2.00", "H82": "C86 1.10", "Hf85": "O81 2.00, N106 2.02, N97 2.03, N115 2.07", "C86": "H82 1.10, H91 1.10, C90 1.49, C87 1.49", "C87": "H92 1.08, C88 1.35, C86 1.49", "C88": "H93 1.08, C87 1.35, C89 1.46", "C89": "H94 1.08, C90 1.35, C88 1.46", "C90": "H95 1.08, C89 1.35, C86 1.49"}, "loewdin_charges_e": {"O75": -0.76, "O81": -0.76, "H82": 0.22, "Hf85": 1.36, "C86": -0.26, "C87": -0.11, "C88": -0.15, "C89": -0.11, "C90": -0.17, "mean of all atoms": 0.04}, "gap_eV": {"r²SCAN+rVV10": 1.52, "HSE06-D3(BJ)": 1.97}, "dipole_e_Å": 0.52}], "notes_on_the_results": {"doubts": ["Intermediate 1 lies 0.63 eV above the path's start. No path up to it was converged, so a higher saddle may lie there."]}}], "other_sorts_that_were_searched": [{"sort": "exchange of its NMe₂ with the face's Si–H", "equation": "Si–H* + HfCp(NMe₂)₃ → Si–Hf(C₅H₅)(NMe₂)₂* + HNMe₂", "outcome": "The potential ranked it behind those above, so DFT didn't follow it."}, {"sort": "a swap of its NMe₂ for the hydrogen of the face's Si–H", "equation": "Si–H* + HfCp(NMe₂)₃ → Si–NMe₂* + HfH(C₅H₅)(NMe₂)₂", "outcome": "The potential ranked it behind those above, so DFT didn't follow it."}, {"sort": "exchange of its C₅H₅ with the face's Si–H", "equation": "Si–H* + HfCp(NMe₂)₃ → Si–Hf(NMe₂)₃* + CpH", "outcome": "The potential ranked it behind those above, so DFT didn't follow it."}], "rates": {"about": "Rates are by transition-state theory, from each named method's energies on r²SCAN+rVV10's structures, with a value for each temperature. The spread is the range of the methods' logarithms. rev-vdW-DF2 and optB88-vdW are close kin, so their agreement shows little. Gases are ideal, with their translation, rigid rotation, symmetry number and spin. Calculated vibrations are r²SCAN+rVV10's harmonic ones, of the whole molecule and of the surface's light atoms that it engages. A small imaginary one counts as real, and any under 50 cm⁻¹ is raised to that. Estimated vibrations come from a rule of ours, which turns a gas's rigid motions into soft vibrations and is fitted to calculated ones, so their prefactors are only typical ones. On 919 calculated states, most of them outside that fit, it misses the free energy's thermal part by 12% on average (about 13-fold in a rate at 280 °C), and by far more with bulky ligands, so it's shifted to match a like calculated state where there is one. Every site is taken to cover 0.2 nm², to match the calculated one, to ignore its neighbours and to trap each molecule that strikes it while it's empty. Desorption follows from that by detailed balance. “At once” marks a constant over kT/h, about 10¹³ s⁻¹, where this theory fails and no spread is given. A reaction's rate is how fast an unreacted site is converted for good, if that were its only reaction. A product can fall back until its by-product leaves, or until a further step uses it up, which is assumed to take a second. Only the time that a site spends unreacted is counted, so a rate can exceed that step's. The rate includes the wait for a molecule, so it can't exceed the collisions, and methods that all reach that limit may still differ on the barrier. Tunnelling, other conformers and a weakly bound molecule's free gliding are left out, so the spread isn't the whole error. These are single steps on an ideal face, and not rates of growth.", "celsius": [150, 250, 350, 450], "gas_pressure_Pa": 10, "log10_collisions_with_a_site_per_second": [4.1, 4.1, 4.0, 4.0], "the_whole_molecule": {"vibrations": "calculated", "entropy_of_adsorption_J_per_mol_K_at_250_C_and_1_bar": -244, "desorption": {"log10_prefactor_per_second_at_250_C": 20.6, "arrhenius_activation_energy_eV_at_250_C": {"r²SCAN+rVV10": 0.89, "optB88-vdW": 1.04, "HSE06-D3(BJ)": 0.95, "ωB97M-V": 0.96}, "log10_rate_constant_per_second": {"r²SCAN+rVV10": [10.0, 12.0, "at once", "at once"], "rev-vdW-DF2": [11.3, "at once", "at once", "at once"], "optB88-vdW": [8.2, 10.6, 12.2, "at once"], "HSE06-D3(BJ)": [9.3, 11.5, 12.9, "at once"], "ωB97M-V": [9.2, 11.4, 12.9, "at once"], "spread": [3.1, null, null, null]}}, "log10_share_of_sites_taken_if_it_did_not_react": {"r²SCAN+rVV10": [-5.8, -7.9, -9.3, -10.3], "rev-vdW-DF2": [-7.1, -9.0, -10.2, -11.1], "optB88-vdW": [-4.1, -6.5, -8.2, -9.3], "HSE06-D3(BJ)": [-5.2, -7.4, -8.9, -10.0], "ωB97M-V": [-5.1, -7.3, -8.8, -9.9], "spread": [3.0, 2.5, 2.0, 1.8]}}, "reactions": [{"equation": "O–H* + HfCp(NMe₂)₃ → O–Hf(C₅H₅)(NMe₂)₂* + HNMe₂", "vibrations": "calculated", "over_its_transition_state_from_the_bound_molecule": {"log10_rate_constant_per_second": {"r²SCAN+rVV10": ["at once", "at once", "at once", "at once"], "rev-vdW-DF2": ["at once", "at once", "at once", "at once"], "optB88-vdW": ["at once", "at once", "at once", "at once"], "HSE06-D3(BJ)": ["at once", "at once", "at once", "at once"], "ωB97M-V": [12.9, 13.0, "at once", "at once"]}}, "log10_reverse_rate_constant_per_second": {"r²SCAN+rVV10": [0.1, 3.0, 5.1, 6.5], "rev-vdW-DF2": [2.2, 4.8, 6.5, 7.8], "optB88-vdW": [1.3, 4.1, 5.9, 7.3], "HSE06-D3(BJ)": [0.5, 3.4, 5.3, 6.8], "ωB97M-V": [-2.1, 1.2, 3.6, 5.2], "spread": [4.3, 3.6, 2.9, 2.6]}, "desorption_of_its_by_product": {"log10_rate_constant_per_second": {"r²SCAN+rVV10": [11.8, "at once", "at once", "at once"], "rev-vdW-DF2": ["at once", "at once", "at once", "at once"], "optB88-vdW": [12.3, "at once", "at once", "at once"], "HSE06-D3(BJ)": ["at once", "at once", "at once", "at once"], "ωB97M-V": [10.8, 12.5, "at once", "at once"]}}, "log10_chance_that_a_colliding_molecule_reacts_before_it_leaves": {"r²SCAN+rVV10": [0.0, 0.0, -0.1, -0.6], "rev-vdW-DF2": [0.0, 0.0, -0.3, -1.0], "optB88-vdW": [0.0, 0.0, 0.0, -0.1], "HSE06-D3(BJ)": [0.0, 0.0, -0.1, -0.5], "ωB97M-V": [0.0, 0.0, -0.2, -0.8], "spread": [0.0, 0.0, 0.3, 0.9]}, "log10_rate_per_site_per_second_if_it_were_the_only_reaction": {"r²SCAN+rVV10": [4.1, 4.1, 3.9, 3.4], "rev-vdW-DF2": [4.1, 4.1, 3.7, 3.0], "optB88-vdW": [4.1, 4.1, 4.0, 3.9], "HSE06-D3(BJ)": [4.1, 4.1, 4.0, 3.5], "ωB97M-V": [4.1, 4.1, 3.8, 3.2], "spread": [0.0, 0.0, 0.3, 0.9]}}, {"equation": "O–H* + HfCp(NMe₂)₃ → O–Hf(NMe₂)₃* + CpH", "vibrations": "calculated and estimated", "over_its_transition_state_from_the_bound_molecule": {"log10_prefactor_per_second_at_250_C": 13.6, "log10_rate_constant_per_second": {"r²SCAN+rVV10": [2.2, 4.3, 5.8, 6.9], "rev-vdW-DF2": [2.9, 4.9, 6.3, 7.3], "optB88-vdW": [3.3, 5.3, 6.6, 7.6], "HSE06-D3(BJ)": [1.1, 3.5, 5.1, 6.3], "ωB97M-V": [0.0, 2.6, 4.4, 5.7], "spread": [3.3, 2.7, 2.2, 1.9]}}, "log10_rate_per_site_per_second_if_it_were_the_only_reaction": {"r²SCAN+rVV10": [-3.7, -3.6, -3.5, -3.4], "rev-vdW-DF2": [-4.3, -4.1, -3.9, -3.8], "optB88-vdW": [-0.8, -1.3, -1.6, -1.8], "HSE06-D3(BJ)": [-4.1, -3.9, -3.8, -3.6], "ωB97M-V": [-5.1, -4.7, -4.5, -4.2], "spread": [4.3, 3.4, 2.9, 2.4]}}]}, "run_times": ["placing of the adsorbate's starts, by geometry alone: 8 s on 4 vCPUs (AMD EPYC).", "relaxations with a learned potential, and not DFT, 2 runs (122 atoms): 2 to 45 s each on one shared H100.", "anneals by molecular dynamics, and relaxations with a learned potential, and not DFT, 3 runs (111 to 122 atoms): 33 to 58 s each on one shared H100.", "search for poses with the learned potential PET-MAD-S 1.6.0 and D3 (122 atoms): 1,481 s on 16 vCPUs (AMD EPYC).", "r²SCAN+rVV10 relaxation, with the learned potential PET-MAD choosing the steps, 18 runs (84 to 122 atoms): 45 to 260 s each on 16 vCPUs (AMD EPYC, Intel Xeon).", "r²SCAN+rVV10 single point, with a search for lower electronic states, 21 runs (84 to 122 atoms): 69 to 555 s each on 16 vCPUs (AMD EPYC, Intel Xeon).", "r²SCAN+rVV10 relaxation of a molecule in the DFT code, with the learned potential PET-MAD choosing the steps (38 atoms): 79 s on 16 vCPUs (AMD EPYC).", "r²SCAN+rVV10 single point of a molecule in the DFT code, with a search for lower electronic states (38 atoms): 49 s on 16 vCPUs (AMD EPYC).", "search for the step's paths with the learned potential PET-MAD and D3(BJ), 5 runs (122 atoms): 3,734 to 5,026 s each on 16 vCPUs (AMD EPYC, Intel Xeon).", "first guesses at the step's saddles with the learned potential PET-MAD and D3(BJ), 5 runs (122 atoms): 373 to 592 s each on 16 vCPUs (AMD EPYC, Intel Xeon).", "searches for saddles and their ends with a learned potential, and not DFT, 15 runs (122 atoms): 8 to 311 s each on one shared H100.", "turning groups about their bonds, with no energies, 5 runs: 2 to 4 s each on 4 vCPUs (AMD EPYC).", "checks of the proposed structures with the learned potential PET-MAD and D3(BJ), 5 runs (122 atoms): 253 to 627 s each on 8 vCPUs (AMD EPYC).", "r²SCAN+rVV10 search for saddles and their ends in the DFT code, with the learned potential PET-MAD choosing the steps, 2 runs (122 atoms): 4,936 to 6,163 s each on 32 vCPUs (AMD EPYC, Intel Xeon).", "r²SCAN+rVV10 relaxation of a molecule in the DFT code, with the learned potential PET-MAD choosing the steps, 2 runs (10 to 11 atoms): 22 to 72 s each on 8 vCPUs (AMD EPYC, Intel Xeon).", "r²SCAN+rVV10 single point of a molecule in the DFT code, with a search for lower electronic states, 2 runs (10 to 11 atoms): 32 to 75 s each on 8 vCPUs (AMD EPYC, Intel Xeon).", "rev-vdW-DF2 single point, with a search for lower electronic states, 7 runs (84 to 122 atoms): 61 to 256 s each on 16 vCPUs (AMD EPYC, Intel Xeon).", "optB88-vdW single point, with a search for lower electronic states, 7 runs (84 to 122 atoms): 60 to 242 s each on 16 vCPUs (AMD EPYC, Intel Xeon).", "HSE06-D3(BJ) single point, with a search for lower electronic states, 7 runs (84 to 122 atoms): 446 to 848 s each on 16 vCPUs (AMD EPYC, Intel Xeon).", "ωB97M-V single point, with a search for lower electronic states, 7 runs (84 to 122 atoms): 1,022 to 5,135 s each on 16 vCPUs (AMD EPYC, Intel Xeon).", "rev-vdW-DF2 single point of a molecule in the DFT code, with a search for lower electronic states (38 atoms): 27 s on 16 vCPUs (AMD EPYC).", "optB88-vdW single point of a molecule in the DFT code, with a search for lower electronic states (38 atoms): 33 s on 16 vCPUs (AMD EPYC).", "HSE06-D3(BJ) single point of a molecule in the DFT code, with a search for lower electronic states (38 atoms): 15 s on one H200.", "ωB97M-V single point of a molecule in the DFT code, with a search for lower electronic states (38 atoms): 43 s on one H200.", "rev-vdW-DF2 single point of a molecule in the DFT code, with a search for lower electronic states, 2 runs (10 to 11 atoms): 19 to 22 s each on 8 vCPUs (AMD EPYC, Intel Xeon).", "optB88-vdW single point of a molecule in the DFT code, with a search for lower electronic states, 2 runs (10 to 11 atoms): 19 to 22 s each on 8 vCPUs (AMD EPYC, Intel Xeon).", "HSE06-D3(BJ) single point of a molecule in the DFT code, with a search for lower electronic states, 2 runs (10 to 11 atoms): 23 to 27 s each on 8 vCPUs (AMD EPYC, Intel Xeon).", "ωB97M-V single point of a molecule in the DFT code, with a search for lower electronic states, 2 runs (10 to 11 atoms): 58 to 70 s each on 8 vCPUs (AMD EPYC, Intel Xeon).", "rev-vdW-DF2 single points on 5 structures in the DFT code, with a search for lower electronic states (122 atoms): 1,044 s on 16 vCPUs (Intel Xeon).", "optB88-vdW single points on 5 structures in the DFT code, with a search for lower electronic states (122 atoms): 951 s on 16 vCPUs (Intel Xeon).", "HSE06-D3(BJ) single points on 5 structures in the DFT code, with a search for lower electronic states (122 atoms): 5,273 s on 16 vCPUs (Intel Xeon).", "a run of the DFT code that needed more memory, 2 runs (122 atoms): 8,852 to 15,184 s each on 16 vCPUs (AMD EPYC, Intel Xeon).", "ωB97M-V single points on 5 structures in the DFT code, with a search for lower electronic states (122 atoms): 7,366 s on 32 vCPUs (AMD EPYC).", "r²SCAN+rVV10 search for saddles and their ends in the DFT code, with the learned potential PET-MAD choosing the steps, 2 runs (122 atoms): 1,022 to 2,975 s each on 16 vCPUs (Intel Xeon).", "rev-vdW-DF2 single points on 4 structures in the DFT code, with a search for lower electronic states (122 atoms): 328 s on 16 vCPUs (AMD EPYC).", "optB88-vdW single points on 4 structures in the DFT code, with a search for lower electronic states (122 atoms): 396 s on 16 vCPUs (AMD EPYC).", "HSE06-D3(BJ) single points on 4 structures in the DFT code, with a search for lower electronic states (122 atoms): 7,581 s on 16 vCPUs (Intel Xeon).", "ωB97M-V single points on 4 structures in the DFT code, with a search for lower electronic states (122 atoms): 5,499 s on 32 vCPUs (Intel Xeon).", "r²SCAN+rVV10 force constants by finite differences in the DFT code, 27 runs (38 to 122 atoms): 197 to 4,495 s each on 16 vCPUs (AMD EPYC, Intel Xeon).", "r²SCAN+rVV10 force constants by finite differences in the DFT code (10 atoms): 640 s on 8 vCPUs (Intel Xeon)."]}